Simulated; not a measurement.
{"formula": "SrPd2Al2", "space_group": "P4/nmm", "property": "orbital make-up of the electronic states", "method": {"name": "r²SCAN, with Löwdin's projections of the states", "program": "our DFT code", "known_error": "In our tests on 61 crystals, our DFT code and VASP agreed within 0.05 eV on a centre and 1 point on a share nine times in ten, but another choice of orbitals often changes a share by 10 to 60% of itself, and typically moves a centre by 0.1 eV, or by 0.3 for an early metal's d and 0.7 for a metal's p."}, "notes": ["Our DFT code projects the states on free atoms' orbitals, made orthogonal by Löwdin's method, and our own script averages over energy, so counts and shares are approximate.", "A shell's centre is the mean energy of the middle 80% of its filled states, over all its element's atoms, and its marks are the means around their 10% and 90% points. Its count includes its share of the bonds, so a formally empty shell has one too.", "Energies are from the Fermi level, and states are counted down to −12 eV, or −17 for Al 3p. A shell may have gaps between its marks, so its centre is a mean and needn't be a level. Weight in a distant band can pull a mark far out, and the centre too.", "Densities of states are of both spins, and are converged to about 5%, except beside narrow peaks and in dips. Those at the Fermi level are averaged over about 0.1 eV, so beside a steep edge they take in its tail.", "The rest of the states lies in shells that aren't named, such as most elements' outer s, or in no orbital, as between the atoms. Most metals' empty p shells aren't projected on, so their neighbours' counts and shares take in part of that weight.", "The empty d shell of Sr is projected on for the shares, and not for the counts.", "The d shell of Sr is wide enough to take in part of the neighbours' states, so its weight at the Fermi level can be too high."], "structure": {"origin_choice": 2, "cell": {"a": 4.46, "c": 10.076}, "sites": [["Sr", "2c", 0.25, 0.25, 0.244], ["Pd", "2a", 0.75, 0.25, 0], ["Pd", "2c", 0.25, 0.25, 0.6274], ["Al", "2b", 0.75, 0.25, 0.5], ["Al", "2c", 0.25, 0.25, 0.8825]], "relaxed_in": "r²SCAN", "starting_structure": "a calculated one from the Alexandria database"}, "values": {"filled_shells": {"Pd 4d": {"electrons_per_atom": 9.4, "centre_eV": -3.6, "lower_mark_eV": -4.8, "upper_mark_eV": -2.5}, "Al 3p": {"electrons_per_atom": 2.2, "centre_eV": -2.68, "lower_mark_eV": -5.5, "upper_mark_eV": -0.3}}, "states_at_the_fermi_level_per_eV_per_atom": 0.49, "mean_states_per_eV_per_atom_in_ranges_from_the_fermi_level": {"−1.5 to 0 eV": 0.39, "−0.3 to 0 eV": 0.5, "0 to 0.3 eV": 0.48, "0 to 1.5 eV": 0.46}, "shares_at_the_fermi_level_percent": {"Al 3p": 48, "Sr 4d": 20, "Pd 4d": 17, "the rest": 15}, "states_at_the_fermi_level_per_eV_per_atom_of_its_element": {"Sr 4d": 0.48, "Pd 4d": 0.21, "Al 3p": 0.59}}, "ground_state": {"method": "r²SCAN", "program": "our DFT code", "energy_above_hull_meV_per_atom": 14, "magnetic_order": "none"}, "notes_on_the_results": {"notes": ["Within 1.5 eV of the Fermi level the density of states, per eV and atom and averaged over about 0.1 eV, is highest (0.54) at +0.50 eV. Within 1.5 eV of the Fermi level it is lowest (0.26) at −1.10 eV."]}, "run_times": {"this_property": ["Our DFT code, r²SCAN single point with density of states, 2 runs (10 atoms, 256 k-points, 1,575-point k-mesh for the density of states): 17 to 19 s each on 16 vCPUs (AMD EPYC).", "Of these, the runs added for the analysis of the shells (methods run: r²SCAN) used 5.1 vCPU-minutes.", "Of these, the runs added for the analysis of the Fermi level (methods run: r²SCAN) used 4.5 vCPU-minutes.", "A calculation may also rest on runs that weren't added for it."]}}